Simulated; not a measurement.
{"material": "amorphous In₄₃Ga₄₀Zn₁₇ oxide", "family": "amorphous oxide semiconductors", "design": {"base": "In", "second": "Ga", "second_percent": 40, "third": "Zn", "third_percent": 17, "fourth": null, "fourth_percent": 0}, "nominal_atomic_percent": {"Ga": 16.56, "In": 17.81, "O": 58.59, "Zn": 7.04}, "method": "One cell of this glass, which learned potentials quenched from the melt and DFT then relaxed. One cell's values scatter about the glass's. Springs kept the hot anions from pairing. So fast a quench leaves more disorder than a real glass has, and the composition may really crystallise or unmix. VASP then calculated the cells in r²SCAN+rVV10 at one k-point, without spin. A cell counts as relaxed if no force is over 0.15 eV/Å. A learned potential proposes how the ions follow a strain or a field, and directions in which it slides are pinned. That can leave one cell's modulus a fifth too high. The moduli are Voigt's averages, an upper bound. Neighbours are counted within 1.32 times the cation's usual distance to its three nearest anions, and their means are over the cations. The mean bond length averages each kind of bond's median. The formation energy is from the elements' crystals and molecules, whose runs had their own cutoff and k-meshes, with no correction. The electrons' responses are plain r²SCAN's. ε∞ is from our DFT code, by perturbation theory on a 3×3×3 mesh, with the cells as VASP had relaxed them. The ions' part of κ is VASP's, with Born charges from a finite field at one k-point. The spectrum is VASP's, of independent electrons on a 3×3×3 mesh, with the empty bands raised by HSE06's shift. Tauc's line is fitted where α is 30,000 to 200,000 per cm, and no gap is given where it ends well below the cells' lowest transitions. The index is at 633 nm, from our DFT code's ε∞, with that spectrum's dispersion.", "check_against_measurements": {"summary": "Against measurements on dense films and bulk glasses of oxides and oxynitrides, this method's mean error, and its root-mean-square error in a change, were: density 1% low and 5% (45 cases); Young's modulus 18% low and 21% (29 cases); index 1% high and 3% (34 cases); dielectric constant κ 3% low and 37% (76 cases); Tauc gap 13% low and 23% (31 cases, and 1 with no value). Over amorphous materials of all sorts, they were 1% high and 2% for 50 bond lengths, and 1% high and 13% for 53 coordination numbers. No formation energy or thermal conductivity was compared. Those cases had ε∞ from VASP's finite field at one k-point, so the index and κ with our DFT code's ε∞ haven't been compared with measurements.", "properties": {"density": {"bar": "met", "least_change_taken_as_resolved": "12%"}, "Young's modulus": {"bar": "missed, with an error in a change of 21% (23% among films), against a bar of 11% and 64% for predicting no change", "least_change_taken_as_resolved": "26%"}, "refractive index": {"bar": "missed, with an error in a change of 4.1% among films, against a bar of 3.5% and 19% for predicting no change", "least_change_taken_as_resolved": "7%"}, "dielectric constant κ": {"bar": "missed, with an error in a change of 37% (45% among films), against a bar of 15% and 90% for predicting no change", "least_change_taken_as_resolved": "57%"}, "mean bond length": {"bar": "missed, with an error in a change of 2.7% among films, against a bar of 2% and 22% for predicting no change", "least_change_taken_as_resolved": "4%"}, "mean coordination number": {"bar": "missed, with an error in a change of 13% (15% among films), against a bar of 10% and 69% for predicting no change", "least_change_taken_as_resolved": "17%"}}}, "atoms_in_the_cell": {"Ga": 16, "In": 18, "O": 58, "Zn": 7}, "density_g_per_cm3": 5.706, "youngs_modulus_gpa": 92.798, "mean_coordination": 4.732, "mean_bond_length_angstrom": 2.027, "formation_energy_ev_per_atom": -1.82, "static_dielectric_constant": 11.069, "refractive_index": 2.021, "bulk_modulus_gpa": 79.11, "shear_modulus_gpa": 35.568, "electronic_dielectric_constant": 3.891, "hse06_gap_between_levels_at_gamma_ev": 2.625, "failures": [], "structure_from_the_learned_potential": {"cubic_cell_side_angstrom": 11.008, "positions_angstrom": {"Ga": [[6.559, 8.161, 10.202], [7.973, 5.862, 3.399], [0.686, 2.409, 4.573], [1.834, 10.61, 5.668], [3.177, 2.105, 10.198], [10.087, 8.543, 10.368], [8.626, 1.766, 0.703], [4.54, 6.857, 4.551], [7.793, 0.113, 3.291], [9.035, 2.97, 3.289], [5.346, 5.916, 1.557], [1.355, 7.876, 4.4], [2.473, 4.78, 1.076], [5.317, 9.105, 2.235], [4.182, 10.365, 10.926], [9.592, 0.461, 9.111]], "In": [[2.883, 0.802, 2.575], [7.227, 7.002, 6.848], [8.745, 1.756, 6.283], [8.256, 4.279, 8.3], [0.734, 2.659, 7.567], [10.831, 6.729, 2.096], [5.101, 3.708, 7.554], [5.22, 0.496, 4.925], [3.393, 3.235, 4.722], [6.307, 1.512, 9.57], [5.863, 2.955, 2.12], [9.476, 8.558, 5.089], [4.187, 8.609, 7.244], [7.06, 10.118, 7.36], [2.506, 5.833, 6.564], [1.758, 9.138, 1.299], [10.775, 3.768, 10.887], [10.275, 5.264, 5.708]], "O": [[0.306, 7.285, 9.842], [7.105, 2.53, 7.846], [1.766, 7.537, 2.611], [10.715, 6.954, 4.244], [4.152, 4.512, 1.812], [7.367, 0.431, 5.544], [6.116, 8.388, 8.434], [4.097, 5.128, 5.135], [1.064, 10.942, 2.036], [9.608, 3.049, 1.586], [4.691, 2.902, 9.481], [3.027, 4.148, 7.659], [6.221, 6.519, 0.091], [8.598, 0.159, 1.525], [2.035, 3.326, 10.963], [6.444, 5.236, 7.703], [10.709, 10.125, 9.651], [7.949, 7.015, 4.783], [5.073, 7.329, 2.807], [2.121, 1.377, 8.821], [0.591, 9.399, 5.071], [9.981, 1.861, 4.414], [9.009, 4.534, 4.185], [7.791, 0.034, 9.087], [9.147, 9.982, 3.709], [5.487, 7.68, 5.852], [8.505, 8.772, 6.874], [2.595, 9.402, 10.355], [6.121, 10.309, 3.329], [3.222, 10.809, 4.46], [7.453, 2.006, 3.261], [6.867, 2.289, 0.41], [3.692, 9.84, 1.808], [4.763, 0.102, 9.324], [5.109, 10.441, 6.732], [4.412, 2.126, 6.26], [3.744, 1.093, 0.618], [9.71, 1.922, 10.219], [4.615, 1.98, 3.437], [1.973, 2.608, 3.292], [1.455, 1.401, 5.928], [9.707, 3.489, 6.884], [2.95, 6.006, 10.782], [8.39, 7.911, 10.252], [3.203, 7.078, 8.135], [10.262, 0.952, 7.501], [2.504, 10.067, 7.331], [0.678, 4.996, 1.419], [8.815, 6.464, 1.902], [5.735, 9.314, 0.396], [0.603, 6.508, 6.73], [9.015, 4.739, 10.159], [9.059, 6.023, 7.386], [1.103, 3.977, 5.532], [6.587, 4.911, 2.581], [0.546, 4.309, 8.928], [10.665, 8.662, 1.144], [2.934, 7.554, 5.237]], "Zn": [[10.266, 10.399, 2.191], [1.491, 10.449, 8.978], [10.718, 6.165, 8.448], [8.167, 6.084, 0.143], [2.488, 4.772, 9.374], [3.755, 0.708, 7.658], [2.248, 7.496, 9.736]]}}, "structure_relaxed_by_dft": {"cubic_cell_side_angstrom": 10.995, "positions_angstrom": {"Ga": [[6.549, 8.144, 10.183], [7.948, 5.861, 3.397], [0.679, 2.451, 4.55], [1.819, 10.626, 5.665], [3.179, 2.109, 10.183], [10.077, 8.523, 10.374], [8.611, 1.762, 0.696], [4.547, 6.829, 4.549], [7.783, 0.11, 3.31], [9.008, 2.97, 3.285], [5.311, 5.898, 1.535], [1.362, 7.874, 4.396], [2.454, 4.761, 1.106], [5.305, 9.091, 2.235], [4.189, 10.357, 10.912], [9.588, 0.447, 9.097]], "In": [[2.88, 0.808, 2.565], [7.218, 7.002, 6.855], [8.75, 1.752, 6.28], [8.26, 4.267, 8.286], [0.758, 2.668, 7.576], [10.813, 6.726, 2.098], [5.086, 3.719, 7.531], [5.214, 0.498, 4.92], [3.393, 3.221, 4.712], [6.308, 1.517, 9.545], [5.838, 2.94, 2.105], [9.476, 8.552, 5.103], [4.164, 8.589, 7.222], [7.041, 10.11, 7.351], [2.478, 5.804, 6.55], [1.752, 9.127, 1.295], [10.765, 3.756, 10.873], [10.258, 5.281, 5.705]], "O": [[0.32, 7.249, 9.886], [7.118, 2.517, 7.818], [1.776, 7.52, 2.605], [10.706, 6.948, 4.241], [4.13, 4.482, 1.847], [7.37, 0.432, 5.527], [6.1, 8.373, 8.413], [4.115, 5.101, 5.149], [1.064, 10.951, 1.997], [9.603, 3.045, 1.583], [4.695, 2.911, 9.457], [2.994, 4.114, 7.651], [6.198, 6.492, 0.064], [8.579, 0.154, 1.526], [2.025, 3.327, 10.946], [6.445, 5.219, 7.677], [10.703, 10.094, 9.636], [7.942, 7.015, 4.79], [5.055, 7.31, 2.797], [2.118, 1.368, 8.814], [0.584, 9.404, 5.061], [9.968, 1.855, 4.406], [8.991, 4.535, 4.191], [7.78, 0.026, 9.082], [9.148, 9.967, 3.718], [5.486, 7.669, 5.848], [8.499, 8.773, 6.88], [2.601, 9.388, 10.336], [6.108, 10.288, 3.341], [3.209, 10.803, 4.451], [7.424, 2.008, 3.255], [6.854, 2.297, 0.396], [3.676, 9.833, 1.809], [4.77, 0.102, 9.301], [5.096, 10.421, 6.711], [4.414, 2.124, 6.255], [3.773, 1.111, 0.621], [9.708, 1.918, 10.199], [4.608, 1.968, 3.435], [1.973, 2.621, 3.265], [1.469, 1.448, 5.916], [9.726, 3.487, 6.873], [2.978, 5.998, 10.811], [8.383, 7.887, 10.23], [3.2, 7.041, 8.13], [10.273, 0.946, 7.486], [2.494, 10.051, 7.319], [0.657, 4.986, 1.431], [8.797, 6.465, 1.898], [5.738, 9.306, 0.397], [0.594, 6.534, 6.734], [9.007, 4.722, 10.148], [9.048, 6.025, 7.387], [1.113, 4.039, 5.481], [6.574, 4.9, 2.561], [0.544, 4.32, 8.921], [10.649, 8.662, 1.165], [2.937, 7.53, 5.244]], "Zn": [[10.258, 10.409, 2.201], [1.492, 10.424, 8.966], [10.701, 6.18, 8.454], [8.145, 6.056, 0.147], [2.496, 4.785, 9.372], [3.754, 0.705, 7.647], [2.265, 7.478, 9.743]]}}, "run_times": ["r²SCAN response to a field in our DFT code, 4 runs (99 atoms): 26 to 33 s each on one H100."]}